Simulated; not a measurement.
{"formula": "Ca2Pd3Ga4Si", "space_group": "P-4m2", "property": "relaxed structure and formation energy", "method": {"name": "r²SCAN", "program": "our DFT code", "known_error": "On alloys and other crystals with few anions or none in our tests, it missed measured formation enthalpies by 0.05 eV per atom and volumes by 1.5% on average. Its competing phases and elements may have used any of our builds. Put on one zero, their energies agreed within 0.13 meV per atom in nine of ten, but about one magnetic run in fifty ended in another state."}, "notes": ["A learned potential took the relaxation's first steps, and DFT finished it. No distortion of lower symmetry was looked for, except any that an order of spins or orbitals brings, so the crystal may be unstable against one.", "The hull is built from a list of measured and predicted phases of these elements, in the same method. Most of those were relaxed by a learned potential and then loosely by DFT, which in a few left the potential's cell as it was.", "In our tests the cohesive energies of 22 transition metals missed by 0.4 eV per atom on average, and a compound carries its elements' errors in proportion.", "The states at the Fermi level are averaged over about 0.1 eV.", "A label such as Pd1 counts that element's sites, in the structure's order.", "Our list of phases has no other structure of this formula, so none was compared."], "structure": {"cell": {"a": 4.12, "c": 10.95}, "sites": [["Ca", "2g", 0, 0.5, 0.2484], ["Pd", "1a", 0, 0, 0], ["Pd", "2g", 0, 0.5, 0.6349], ["Ga", "1c", 0.5, 0.5, 0.5], ["Ga", "1d", 0, 0, 0.5], ["Ga", "2g", 0, 0.5, 0.8633], ["Si", "1b", 0.5, 0.5, 0]], "relaxed_in": "r²SCAN", "before_relaxation": {"source": "a calculated one from the Alexandria database", "space_group": "P-4m2", "cell": {"a": 4.131, "c": 11.177}, "sites": [["Ca", "2g", 0, 0.5, 0.249], ["Pd", "1a", 0, 0, 0], ["Pd", "2g", 0, 0.5, 0.6377], ["Ga", "1c", 0.5, 0.5, 0.5], ["Ga", "1d", 0, 0, 0.5], ["Ga", "2g", 0, 0.5, 0.8625], ["Si", "1b", 0.5, 0.5, 0]]}}, "values": {"formation_energy_eV_per_atom": -0.653, "energy_above_hull_meV_per_atom": 73, "cohesive_energy_eV_per_atom": 3.9, "band_gap_eV": 0.0, "states_at_fermi_level_per_eV_per_atom": 0.4, "unenhanced_sommerfeld_coefficient_mJ_per_K2_per_mol_of_atoms": 0.94, "density_g_per_cm3": 6.31, "volume_Å3_per_atom": 18.59, "magnetic_order": "none", "dimensions_of_bonding": 3, "is_polar": false, "nearest_neighbours_Å": {"Pd–Ga": 2.5, "Ga–Si": 2.55, "Ca–Ga": 3.16}, "neighbours": {"Ca": "8 Ga (4 at 3.16 and 4 at 3.44 Å), 6 Pd (4 at 3.18 and 2 at 3.41 Å) and 2 Si at 3.41 Å", "Pd1": "4 Ga at 2.55 Å, 4 Si at 2.91 Å and 4 Ca at 3.41 Å [distorted cuboctahedron]", "Pd2": "5 Ga (1 at 2.50 and 4 at 2.54 Å) and 4 Ca at 3.18 Å", "Ga1 and Ga2": "4 Pd at 2.54 Å, 4 Ga at 2.91 Å and 4 Ca at 3.44 Å [distorted cuboctahedron]", "Ga3": "3 Pd (1 at 2.50 and 2 at 2.55 Å), 2 Si at 2.55 Å and 4 Ca at 3.16 Å", "Si": "4 Ga at 2.55 Å, 4 Pd at 2.91 Å and 4 Ca at 3.41 Å [distorted cuboctahedron]"}, "lowest_mixture_of_other_formulas": [{"formula": "Ca2Pd3Ga5", "space_group": "Ibam", "share_of_atoms": 0.5, "formation_energy_eV_per_atom": -0.718, "structure_is_from": "OQMD"}, {"formula": "CaPdGa3", "space_group": "Cmcm", "share_of_atoms": 0.25, "formation_energy_eV_per_atom": -0.653, "structure_is_by_analogy": true}, {"formula": "CaPd2Si2", "space_group": "I4/mmm", "share_of_atoms": 0.25, "formation_energy_eV_per_atom": -0.815, "structure_is_from": "the Materials Project"}], "energy_above_that_mixture_meV_per_atom": 73}, "repeats": [{"of": "relaxation and ground state", "report": ["VASP relaxed Ca₂Pd₃Ga₄Si again in r²SCAN, from our DFT code's structure but with its own starting spins, with VASP's own PAW files and energies of the elements. Our DFT code's values are in brackets.", "It has space group P-4m2, with a = 4.109 Å (4.120 Å), c = 11.002 Å (10.950 Å), and no atom shifted by more than 0.009 Å within the cell.", "Formation energy: −0.652 eV per atom (−0.653).", "Volume: 18.58 Å³ per atom (18.59).", "Gap: 0.00 eV (0.00)."], "run_times": {"this_calculation": ["The learned potential PET-OMat, finite-difference Hessian to precondition DFT's relaxation, 2 runs (10 atoms): 9 to 10 s each on 4 vCPUs (AMD EPYC)."]}}], "notes_on_the_results": {"notes": ["The formation energy is relative to fcc Ca, fcc Pd (ferromagnetic in r²SCAN, unlike the real metal; the moments lower that metal by about 10 meV per Pd atom), α-Ga and diamond Si.", "No lower state came from starting with parallel or opposed spins."]}, "run_times": {"relaxation_and_ground_state": ["The learned potential PET-MAD, first guess at the structure, which DFT may not use (10 atoms): 12 s on 4 vCPUs (AMD EPYC).", "Our DFT code, r²SCAN single point, 9 runs (10 atoms): from 13 s (196 k-points, light settings) to 36 s (196 k-points, spin-polarised, light settings) on 4 vCPUs (AMD EPYC), summing to 3.1 min.", "Our DFT code, r²SCAN single point, 3 runs (20 atoms, spin-polarised, light settings): from 13 s (98 k-points) to 21 s (108 k-points) on 16 vCPUs (AMD EPYC), summing to 50 s.", "Our DFT code, r²SCAN relaxation (10 atoms, 196 k-points, 6 steps): 30 s on 4 vCPUs (AMD EPYC).", "Our DFT code, r²SCAN single point with band energies (10 atoms, 256 k-points, bands at 126 k-points): 15 s on 16 vCPUs (AMD EPYC).", "Together these used 33 vCPU-minutes."]}}